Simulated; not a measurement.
{"formula": "ZnS", "space_group": "P6_3mc", "property": "point defect", "of": {"defect": "N on S's site", "site": ["S", "2b", "1/3", "2/3", 0.8751]}, "method": {"name": "r²SCAN supercell at one k-point, searched from several starting structures in PBEsol, corrected for its size, and set against HSE06's band edges", "program": "VASP 6.6.1, with our DFT code for the band edges and the permittivity, and pydefect 0.10.1 for the correction", "known_error": "Twenty-four acceptors' levels were 0.26 eV from measured ones on average, and mostly too deep; formation energies were 0.5 eV off for Schottky and Frenkel pairs, nearly all in halides, and a like calculation of neutral oxygen vacancies was 0.8 eV off."}, "notes": ["The remaining notes are on the crystal's structure and ground state.", "The gap in r²SCAN is typically 20 to 30% too narrow, by our tests."], "caution": "Some of these results are doubtful; see the notes after them.", "structure": {"cell": {"a": 3.811, "c": 31.137}, "sites": [["Zn", "2a", 0, 0, 0], ["Zn", "2a", 0, 0, 0.2002], ["Zn", "2b", "1/3", "2/3", 0.1001], ["Zn", "2b", "1/3", "2/3", 0.4001], ["Zn", "2b", "1/3", "2/3", 0.8001], ["S", "2a", 0, 0, 0.0749], ["S", "2a", 0, 0, 0.2751], ["S", "2b", "1/3", "2/3", 0.1752], ["S", "2b", "1/3", "2/3", 0.475], ["S", "2b", "1/3", "2/3", 0.8751]], "relaxed_in": "r²SCAN", "starting_structure": "a measured one from the Crystallography Open Database"}, "values": {"host_band_gap_eV": 3.38, "stable_charges": [0, -1], "further_charges_may_be_stable": true, "transition_levels": [{"charges": "0/-1", "above_valence_band_eV": null, "below_conduction_band_eV": null}], "formation_energy_with_fermi_level_at_valence_band_top_eV": {"0": null, "-1": 3.21}, "formation_energy_with_fermi_level_in_mid_gap_eV": 1.52, "growth_for_these_energies": {"favours_the_defect": "most", "chemical_potentials_from_elements_at_0_K_eV": {"N": -1.03, "S": -1.96}, "in_equilibrium_with": ["N₂ gas at 1000 K and 1 bar", "elemental Zn"]}}, "ground_state": {"method": "r²SCAN", "program": "our DFT code", "energy_above_hull_meV_per_atom": 0, "magnetic_order": "none"}, "notes_on_the_results": {"notes": ["Charges from +1 to −1 were calculated, in a supercell of 180 atoms whose images lie 11.4 Å apart. There, at one mean-value k-point, away from Γ, VASP relaxed twelve defect structures with PBEsol, and then, with r²SCAN, the best at each charge that the defect held. A relaxation stops, often at its first step in the second functional, once it is predicted to gain under 4 meV more in the first or 8 meV in the second, and that gain is counted. One that runs out of steps may have up to 50 meV left. The size correction (after Kumagai and Oba) uses a static permittivity of 8.5 to 8.6 by axis. Of three sites it is on the one that is lowest at a charge of −1, by 0.00 and 0.02 eV in PBEsol. Its other charges were started only there, and on another site its levels may differ. Of the five sites that S has, only three were calculated.", "Aligned by the mean electrostatic potential, HSE06's valence-band top lies 0.46 eV below r²SCAN's, and its conduction-band bottom 0.19 eV above r²SCAN's, whose gap is 2.73 eV with the supercell's settings. Unless it is said below, a deep level stays put while those edges move, so its depth changes by that edge's shift.", "The level (0/−1) isn't settled: at a charge of 0, the search for a trapped hole found only one that has at most a quarter of its orbital on any one atom, and whose depth this method can't give. Such a carrier can still be a small polaron that one atom shares with its neighbours. By r²SCAN or r²SCAN+rVV10, with the self-interaction taken out, most that we examined had over two thirds of their orbital on seven atoms. Whatever that state's energy, the charges +1 and −1 cross 0.15 eV above the valence-band top and 3.23 eV below the conduction-band bottom, so the acceptor level is at least that deep.", "At a charge of −1, it has 4 Zn at 1.96 Å, where S had 4 Zn at 2.33 Å. At a charge of +1, it has 1 S at 1.83 Å and 3 Zn at 2.01 to 2.05 Å, where S had 4 Zn at 2.33 Å (of which 1 Zn is now 3.86 Å away), and lies 1.1 Å off the site, and one S atom has moved 1.0 Å towards the defect's site.", "These further numbers aren't settled. A state at a charge of 0 isn't counted, since a carrier might trap itself more deeply. If it is counted, then by r²SCAN's own states, at +1, 0 and −1, the metastable (0/−1) lies 0.13 eV above the valence-band top. A carrier in a wide orbital is counted from its band edge there, and moves with it from r²SCAN to HSE06. The energy of a hole in a wide orbital depends on the cell. At its one k-point, the perfect crystal's highest filled level lies 0.11 eV below the valence-band top. At a charge of 0 the search for a trapped hole found one that is bound by 0.47 eV, but only 23% of it lies on its leading atom. The distortion that traps the hole costs 0.24 eV, so that its light would peak at 2.67 eV.", "Whether a charge more positive than 0 is stable isn't known, since that turns on an energy that this method can't give.", "These numbers aren't settled, and are only for information. With the Fermi level at the valence-band top, the formation energy came out at 2.92 eV at a charge of +1 and 3.03 eV or less at 0. A bound isn't a run's energy, but that of the next charge with a weakly bound carrier added.", "N₂ is taken as no richer than at 1000 K and 1 bar, and all else is at 0 K. With the Fermi level less than 0.17 eV below the conduction-band bottom its energy is below zero, so it would form until it had pushed the Fermi level back.", "Only the nearest neighbours are listed, so longer bonds may be left out. HSE06 often makes so wide a gap too narrow, by a few tenths of an eV or, in the widest, by over 2 eV, so levels may lie further from one edge or both than is given, and one just inside the true gap may be missed. The edges' error also passes into the formation energies of charged states, and of those with a shallow or localised carrier.", "Another form of this crystal is 1 meV per atom lower, so this one may be unstable to a distortion that this supercell can't hold."]}, "run_times": {"this_property": ["Our DFT code, r²SCAN single point (20 atoms, 36 k-points): 9 s on 4 vCPUs (AMD EPYC).", "Our DFT code, HSE06 single point (20 atoms, 36 k-points): 36 s on 16 vCPUs (AMD EPYC).", "Our DFT code, r²SCAN single point with band energies (20 atoms, 64 k-points, bands at 4 k-points): 15 s on 4 vCPUs (AMD EPYC).", "Our DFT code, r²SCAN DFPT Γ-point phonons, permittivity and Born charges with their ground state (20 atoms, 49 k-points, further k-points of its own for the field's response): 92 s on 16 vCPUs (AMD EPYC).", "pydefect, finite-size charge corrections, 16 runs: 2 to 5 s each on 4 vCPUs, summing to 55 s.", "Its runs, timed or not, include those on the perfect crystal, and any on an element, but not those behind its hull of competing phases."]}}